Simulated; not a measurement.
{"property": "hyperfine couplings of a paramagnetic defect, as ESR and ENDOR would see them", "host": "4H-SiC", "formula": "SiC", "defect": "As on a site of Si next to N on a site of C", "symbol": "As_Si–N_C", "charge": 1, "spin_S": "1/2", "lies_on": "the hexagonal site of C and the quasi-cubic site of Si", "method": "Every coupling is calculated by DFT, and not measured, in the plane-wave PAW program VASP 6.6.1 (a patched build), with the tensors as in Szász, Hornos, Marsman and Gali (Phys. Rev. B 88, 075202). Each is under its method's name: the screened hybrid HSE06; DD-PBE0, an unscreened hybrid with a share of 1/ε∞ = 0.151 of exact exchange (with ε∞ from r²SCAN in our DFT code); the meta-GGA r²SCAN; or the GGA PBEsol. With less exact exchange a trapped carrier tends to spread further. The cell has 160 sites, on r²SCAN's lattice from our DFT code, with the Γ point alone, a cutoff of 400 eV and the PAW files As_GW, C, N and Si_GW. The starting structure and the spin came from an earlier search over sites, shapes and spins, in r²SCAN and HSE06 in our DFT code. HSE06 relaxed it at that spin, aiming at forces under 0.05 eV/Å. Each method was then made self-consistent at that one structure and spin, from HSE06's orbitals. To show the one k-point's error, which is probably smaller in the hybrids, PBEsol was also run on a 2×2×2 Monkhorst–Pack mesh. The contact term includes VASP's perturbative term for the core's polarisation at C and N, which VASP finds with a GGA's potential in every method. It leaves out the frozen core's polarisation at As and Si. The calculation is scalar-relativistic, with no spin–orbit coupling, and so has no g shift and no orbital term. It has no vibrations either. Nuclear spins, moments and abundances are from EasySpin's table, after Stone (IAEA INDC(NDS)-0658 and 0650).", "lab_check": "For nuclei other than transition-metal guests' own, the method passed its check against 73 measured couplings of 45 centres: HSE06's median error in a coupling's size was 7%, with 65 within 30%. DD-PBE0's was 7%, r²SCAN's 10% and PBEsol's 19%. HSE06's median error in 16 measured quadrupole couplings' sizes was 8%, and 58 of 71 centres had the point group of their source's model. Signs weren't checked, and many of the measured values were read from abstracts or from others' tables. Another 8 measured centres have no finished calculation.", "known_error": "In tests in HSE06 on a few centres, the largest coupling of the atom with the most spin changed by up to 7% in a cell twice as large (5 centres, in SiC, AlN, Si₃N₄ and HfO₂), by up to 3% with a higher cutoff and finer grids (9 centres), and by under 1% when relaxed further (10). In the first two of those tests, weaker couplings changed by up to 11% and 6%. All of those were at the Γ point. For five more centres in smaller cells of InGaZnO₄, In₂O₃ and ZnO, three of them at a mean-value point, the higher cutoff and finer grids changed none by over 4%. In narrower gaps the spin reaches further, and the errors are larger: for Se⁺ in Si, in PBEsol, 512 sites on a mesh changed the nearest Si's coupling by about 20%, and a weaker one by over a factor of two. Each PAW file was tested on a few small radicals or free ions, against all-electron X2C in PySCF in the same functional, with the coupling's operator by our own code. Each isotope below has VASP's error in a for the worst test with s-like spin, and for the worst with pure p or d spin, whose a comes from polarisation alone, where there was such a test. Those errors are percentages of the all-electron HSE06 value, and a positive one lies on the side away from zero. With p or d spin, much of r²SCAN's and PBEsol's difference from HSE06 in a is this error in the core's treatment, so b and the atoms' spins compare the functionals more fairly. The field gradients weren't tested in that way. Quadrupole couplings of B, Zn, Ga, Ge and In may be somewhat off. Searching 61 defects again, with three times the random moves, found a lower state at 7 of their 183 stable charges (4%).", "definitions": "Couplings are for H = S·A·I, with the state's whole spin S, and include the sign of the isotope's magnetic moment. The isotropic part a is the contact term. The axial part b is half of the dipolar principal value of largest size, so an axial tensor has a + 2b along its axis and a − b across it. At g = 2, 28.0 MHz splits a line by 1 mT. Vzz is the electric field gradient's principal value of largest size, and η is |Vxx − Vyy|/|Vzz|. In the methods other than HSE06, b and Vzz are from the principal values whose axes lie nearest to HSE06's. An atom's spin is the net spin, in electrons, of all the space that is nearer to it than to any other atom, so a vacancy's is shared among its neighbours. The parts by angular momentum are those within its PAW sphere, which misses much of a diffuse orbital and can take in some of a neighbour's. Places are in Å from the defect's middle. They and the axes are in the Cartesian frame of the primitive cell below. A small v is a vacancy.", "structure_in_HSE06": {"in_words": "One As lies on a 4-fold site of Si, with 3 C at 1.92 Å and 1 N at 2.39 Å. One N lies 0.37 Å from a 4-fold site of C, with 3 Si at 1.80 to 1.81 Å. Those two atoms are 2.39 Å apart.", "atoms_as_element_x_y_z_spin": ["As 0.00 1.12 0.41 0.39", "N 0.00 -1.12 -0.41 0.25", "Si 1.54 -1.73 0.32 0.00", "Si 0.00 -0.85 -2.19 0.01", "Si -1.54 -1.73 0.32 0.00", "C -1.59 1.95 -0.28 0.05", "C 0.00 1.05 2.33 0.06", "C 1.59 1.96 -0.28 0.05"]}, "spin_on_all_atoms_by_element": {"HSE06": {"As": 0.39, "C": 0.23, "N": 0.24, "Si": 0.14}, "DD-PBE0": {"As": 0.37, "C": 0.24, "N": 0.24, "Si": 0.15}, "r²SCAN": {"As": 0.38, "C": 0.23, "N": 0.25, "Si": 0.14}, "PBEsol": {"As": 0.33, "C": 0.26, "N": 0.22, "Si": 0.18}, "PBEsol on the mesh": {"As": 0.33, "C": 0.27, "N": 0.23, "Si": 0.17}}, "isotopes": {"⁷⁵As": {"I": "3/2", "γ/2π_MHz/T": 7.315, "Q_barn": 0.314, "natural_abundance_percent": 100.0, "tests_on_radicals": {"with s-like spin": {"all_electron_a_in_HSE06_MHz": 1127, "VASP's_error_percent": {"HSE06": 2, "r²SCAN": -3, "PBEsol": 3}}, "with pure p spin": {"all_electron_a_in_HSE06_MHz": -25.0, "VASP's_error_percent": {"HSE06": 43, "r²SCAN": 218, "PBEsol": -30}}, "VASP's_error_in_b_in_HSE06_percent": 1}}, "¹⁴N": {"I": "1", "γ/2π_MHz/T": 3.078, "Q_barn": 0.02044, "natural_abundance_percent": 99.632, "tests_on_radicals": {"with s-like spin": {"all_electron_a_in_HSE06_MHz": 127, "VASP's_error_percent": {"HSE06": 2, "r²SCAN": 13, "PBEsol": 5}}, "with pure p spin": {"all_electron_a_in_HSE06_MHz": 26.2, "VASP's_error_percent": {"HSE06": 6, "r²SCAN": 67, "PBEsol": 22}}, "VASP's_error_in_b_in_HSE06_percent": 3}}, "²⁹Si": {"I": "1/2", "γ/2π_MHz/T": -8.465, "natural_abundance_percent": 4.6832, "tests_on_radicals": {"with s-like spin": {"all_electron_a_in_HSE06_MHz": -416, "VASP's_error_percent": {"HSE06": 1, "r²SCAN": -5, "PBEsol": 2}}, "with pure p spin": {"all_electron_a_in_HSE06_MHz": -145, "VASP's_error_percent": {"HSE06": 3, "r²SCAN": -15, "PBEsol": 8}}, "VASP's_error_in_b_in_HSE06_percent": -1}}, "¹³C": {"I": "1/2", "γ/2π_MHz/T": 10.708, "natural_abundance_percent": 1.07, "tests_on_radicals": {"with s-like spin": {"all_electron_a_in_HSE06_MHz": 288, "VASP's_error_percent": {"HSE06": 1, "r²SCAN": 9, "PBEsol": 5}}, "with pure p spin": {"all_electron_a_in_HSE06_MHz": 83.2, "VASP's_error_percent": {"HSE06": 5, "r²SCAN": 40, "PBEsol": 19}}, "VASP's_error_in_b_in_HSE06_percent": 3}}}, "about_the_shells": "No symmetry was imposed on the runs. The approximate point group has those of the crystal's operations that keep the nearby atoms within 0.07 Å (0.2 Å in a flexible network, if its bonds match), and the main spins and their couplings within 15%, in HSE06 or on a mesh if one was run. Spins and tensors are averaged over it, since the supercell and its k-point often have less symmetry than the defect. Where they split like nuclei by more than that, the group found is too low. A shell is the nuclei of one element that lie about as far from the defect's middle and whose principal values match within about 5% of the largest, by symmetry or by chance. Its values are their mean, and its place, neighbours and axis are those of one of them. Only the defect's own atoms, those with the most spin and the most strongly coupled are given, and none that lies nearly as close to the defect's image in the next cell. The values are for one frozen structure, whose spin can be gathered on fewer atoms than ESR finds. A real centre that hops or tunnels between like distortions shows their average, and one on another of the host's sites may differ.", "approximate_point_group": "Cs", "shells": [{"nucleus": "⁷⁵As", "count": 1, "role": "the defect's own and the one with the most spin in HSE06", "place_Å": "0.00 1.12 0.41", "neighbours": "3 C at 1.92 Å", "spin_on_each_atom": {"HSE06": 0.388, "DD-PBE0": 0.372, "r²SCAN": 0.382, "PBEsol": 0.334, "PBEsol on the mesh": 0.331}, "spin_in_its_sphere_in_HSE06": {"s": 0.081, "p": 0.217, "d": -0.002}, "isotropic_a_MHz": {"HSE06": 1913, "DD-PBE0": 1838, "r²SCAN": 1892, "PBEsol": 1695, "PBEsol on the mesh": 1672}, "axial_b_MHz": {"HSE06": 156, "DD-PBE0": 148, "r²SCAN": 152, "PBEsol": 131, "PBEsol on the mesh": 130}, "principal_values_in_HSE06_MHz": [2224, 1758, 1756], "axis_of_b_in_HSE06": "0.00 0.94 0.34", "quadrupole_coupling_eQVzz/h_MHz": {"HSE06": -24.9, "DD-PBE0": -23.3, "r²SCAN": -33.4, "PBEsol": -16.4, "PBEsol on the mesh": -18.4}, "η_in_HSE06": 0.3}, {"nucleus": "¹⁴N", "count": 1, "role": "the defect's own", "place_Å": "0.00 -1.12 -0.41", "from_the_nearest_atom_with_the_most_spin_Å": 2.39, "neighbours": "3 Si at 1.80 to 1.81 Å", "spin_on_each_atom": {"HSE06": 0.245, "DD-PBE0": 0.238, "r²SCAN": 0.246, "PBEsol": 0.222, "PBEsol on the mesh": 0.226}, "spin_in_its_sphere_in_HSE06": {"s": 0.026, "p": 0.162}, "isotropic_a_MHz": {"HSE06": 72.9, "DD-PBE0": 69.1, "r²SCAN": 77.7, "PBEsol": 63.0, "PBEsol on the mesh": 58.2}, "core's_part_of_a_in_HSE06_MHz": -11.5, "axial_b_MHz": {"HSE06": 12.3, "DD-PBE0": 11.8, "r²SCAN": 12.4, "PBEsol": 10.6, "PBEsol on the mesh": 11.0}, "principal_values_in_HSE06_MHz": [97.4, 60.7, 60.6], "axis_of_b_in_HSE06": "0.00 0.93 0.37", "quadrupole_coupling_eQVzz/h_MHz": {"HSE06": -0.92, "DD-PBE0": -0.89, "r²SCAN": -0.89, "PBEsol": -0.72, "PBEsol on the mesh": -0.72}, "η_in_HSE06": 0.22}, {"nucleus": "²⁹Si", "count": 2, "place_Å": "-1.55 3.72 0.36", "from_the_nearest_atom_with_the_most_spin_Å": 3.02, "neighbours": "4 C at 1.86 to 1.89 Å", "spin_on_each_atom": {"HSE06": 0.023, "DD-PBE0": 0.024, "r²SCAN": 0.022, "PBEsol": 0.025, "PBEsol on the mesh": 0.023}, "spin_in_its_sphere_in_HSE06": {"s": 0.004, "p": 0.004, "d": 0.005}, "isotropic_a_MHz": {"HSE06": -30.5, "DD-PBE0": -30.2, "r²SCAN": -31.4, "PBEsol": -29.8, "PBEsol on the mesh": -23.3}, "axial_b_MHz": {"HSE06": -2.03, "DD-PBE0": -1.99, "r²SCAN": -2.14, "PBEsol": -1.84, "PBEsol on the mesh": -1.73}, "principal_values_in_HSE06_MHz": [-34.5, -28.8, -28.0], "axis_of_b_in_HSE06": "0.35 0.80 0.49"}, {"nucleus": "¹³C", "count": 1, "place_Å": "0.00 1.05 2.33", "from_the_nearest_atom_with_the_most_spin_Å": 1.92, "neighbours": "3 Si at 1.88 to 1.90 Å and 1 As at 1.92 Å", "spin_on_each_atom": {"HSE06": 0.059, "DD-PBE0": 0.06, "r²SCAN": 0.059, "PBEsol": 0.062, "PBEsol on the mesh": 0.062}, "spin_in_its_sphere_in_HSE06": {"s": 0.002, "p": 0.025}, "isotropic_a_MHz": {"r²SCAN": 16.3, "PBEsol": 8.72, "PBEsol on the mesh": 12.0}, "core's_part_of_a_in_HSE06_MHz": -5.38, "axial_b_MHz": {"HSE06": 6.04, "DD-PBE0": 6.1, "r²SCAN": 6.26, "PBEsol": 5.95, "PBEsol on the mesh": 5.82}, "principal_values_in_HSE06_MHz": [23.6, 5.63, 5.45], "axis_of_b_in_HSE06": "0.00 0.56 0.83"}, {"nucleus": "²⁹Si", "count": 1, "place_Å": "0.00 2.84 2.91", "from_the_nearest_atom_with_the_most_spin_Å": 3.03, "neighbours": "4 C at 1.88 Å", "spin_on_each_atom": {"HSE06": 0.021, "DD-PBE0": 0.022, "r²SCAN": 0.02, "PBEsol": 0.023, "PBEsol on the mesh": 0.024}, "spin_in_its_sphere_in_HSE06": {"s": 0.002, "p": 0.003, "d": 0.006}, "isotropic_a_MHz": {"HSE06": -18.8, "DD-PBE0": -18.0, "r²SCAN": -19.1, "PBEsol": -15.9, "PBEsol on the mesh": -18.6}, "axial_b_MHz": {"HSE06": -1.9, "DD-PBE0": -1.84, "r²SCAN": -1.97, "PBEsol": -1.63, "PBEsol on the mesh": -1.73}, "principal_values_in_HSE06_MHz": [-22.6, -17.3, -16.5], "axis_of_b_in_HSE06": "0.00 1.00 -0.02"}, {"nucleus": "¹³C", "count": 2, "place_Å": "-1.59 1.95 -0.28", "from_the_nearest_atom_with_the_most_spin_Å": 1.92, "neighbours": "3 Si at 1.88 to 1.91 Å and 1 As at 1.92 Å", "spin_on_each_atom": {"HSE06": 0.05, "DD-PBE0": 0.051, "r²SCAN": 0.049, "PBEsol": 0.053, "PBEsol on the mesh": 0.053}, "spin_in_its_sphere_in_HSE06": {"s": 0.003, "p": 0.019}, "isotropic_a_MHz": {"HSE06": 12.5, "DD-PBE0": 12.4, "r²SCAN": 17.2, "PBEsol": 12.3, "PBEsol on the mesh": 9.55}, "core's_part_of_a_in_HSE06_MHz": -4.05, "axial_b_MHz": {"HSE06": 4.97, "DD-PBE0": 5.0, "r²SCAN": 5.11, "PBEsol": 4.83, "PBEsol on the mesh": 5.08}, "principal_values_in_HSE06_MHz": [22.5, 7.7, 7.4], "axis_of_b_in_HSE06": "-0.45 0.89 -0.02"}, {"nucleus": "¹³C", "count": 1, "place_Å": "0.00 2.80 4.79", "from_the_nearest_atom_with_the_most_spin_Å": 4.69, "neighbours": "4 Si at 1.88 to 1.89 Å", "spin_on_each_atom": {"HSE06": 0.016, "DD-PBE0": 0.017, "r²SCAN": 0.017, "PBEsol": 0.018, "PBEsol on the mesh": 0.018}, "spin_in_its_sphere_in_HSE06": {"s": 0.002, "p": 0.009}, "isotropic_a_MHz": {"HSE06": 14.1, "DD-PBE0": 14.4, "r²SCAN": 15.8, "PBEsol": 15.5, "PBEsol on the mesh": 14.5}, "core's_part_of_a_in_HSE06_MHz": -1.46, "axial_b_MHz": {"HSE06": 1.64, "DD-PBE0": 1.68, "r²SCAN": 1.73, "PBEsol": 1.76, "PBEsol on the mesh": 1.75}, "principal_values_in_HSE06_MHz": [17.4, 12.5, 12.4], "axis_of_b_in_HSE06": "0.00 0.30 0.95"}, {"nucleus": "¹³C", "count": 2, "place_Å": "-3.08 4.56 -0.27", "from_the_nearest_atom_with_the_most_spin_Å": 4.67, "neighbours": "4 Si at 1.86 to 1.90 Å", "spin_on_each_atom": {"HSE06": 0.012, "DD-PBE0": 0.013, "r²SCAN": 0.013, "PBEsol": 0.014, "PBEsol on the mesh": 0.016}, "spin_in_its_sphere_in_HSE06": {"s": 0.002, "p": 0.005}, "isotropic_a_MHz": {"HSE06": 14.3, "DD-PBE0": 14.7, "r²SCAN": 15.3, "PBEsol": 15.9, "PBEsol on the mesh": 12.8}, "core's_part_of_a_in_HSE06_MHz": -0.69, "axial_b_MHz": {"HSE06": 1.05, "DD-PBE0": 1.07, "r²SCAN": 1.09, "PBEsol": 1.1, "PBEsol on the mesh": 1.49}, "principal_values_in_HSE06_MHz": [16.4, 13.2, 13.2], "axis_of_b_in_HSE06": "0.68 -0.68 0.26"}], "agreement_between_methods": {"about": "Each is against HSE06. The overlap is 1 − Σ|s − s′|/Σ(|s| + |s′|) over all atoms, and is 1 where their spins are the same. The counts and the mean are over the shells above that have a principal value of 5 MHz or more in HSE06, and the mean is of the changes' sizes, in the principal value whose axis lies nearest to that of HSE06's largest.", "DD-PBE0": {"overlap_of_the_atoms'_spins": 0.98, "shells_with_the_same_sign_of_a": "8 of 8", "same_strongest_shell": true, "mean_change_in_the_largest_principal_value_percent": 3}, "r²SCAN": {"overlap_of_the_atoms'_spins": 0.99, "shells_with_the_same_sign_of_a": "8 of 8", "same_strongest_shell": true, "mean_change_in_the_largest_principal_value_percent": 9}, "PBEsol": {"overlap_of_the_atoms'_spins": 0.92, "shells_with_the_same_sign_of_a": "8 of 8", "same_strongest_shell": true, "mean_change_in_the_largest_principal_value_percent": 10}}, "host_crystal": {"space_group": "P6_3mc", "primitive_cell_Å": ["3.0779 0.0000 0.0000", "-1.5390 2.6655 0.0000", "0.0000 0.0000 10.0772"], "supercell_matrix": [[0, 4, 0], [2, -1, -1], [-5, -2, 0]], "nearest_image_Å": 12.3}, "run_times": ["a rough start in PBEsol or PBEsol+U, an HSE06 relaxation, and the couplings in HSE06 and then in the three other methods, and in PBEsol on a mesh, in VASP (160 atoms): 2,881 s on 16 vCPUs (AMD EPYC)."]}